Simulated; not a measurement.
{"formula": "Na2LiGdI6", "space_group": "C2", "property": "electric field gradients and quadrupole couplings", "method": {"name": "r²SCAN+rVV10", "program": "dft", "known_error": "In our tests on 74 crystals, none a known magnet or with a U, 83 quadrupole couplings lay typically 10% from the measured ones, but small ones can be far off, and in four salts with nearly degenerate d orbitals Fe's Mössbauer splittings were mostly 1.6 to 3 times too large."}, "notes": ["The gradients are for atoms at rest. Vzz is the tensor's principal value of largest size. A coupling is the size of eQVzz/h, for the isotope's tabulated quadrupole moment Q (Stone, IAEA, INDC(NDS)-0833, 2021). A site's number counts its element's sites in the structure's order.", "Spin–orbit coupling is left out, which can move the gradients at and beside Gd and I. In our tests it moved some heavy elements' by next to nothing, and Bi's in Bi₂Se₃ by over half.", "The gradient at Gd is less sure than the known error says: in our tests on three metals, Gd's was 0.4 to 1.6 times the measured one.", "The gradients are those of the magnetic state, whose order, uneven filling of the orbitals or slight distortion can give a site a gradient or an asymmetry that the structure's symmetry forbids. Where it makes a site's atoms differ, the largest is given. An NQR line leaves out the hyperfine field of that order, which would split it.", "The remaining notes are on the crystal's structure and ground state.", "The gap of a halide in r²SCAN+rVV10 is typically 25 to 35% too narrow, by our tests.", "With spin–orbit coupling a gap in r²SCAN+rVV10 is usually too narrow, so it needn't be nearer the real one than the gap without.", "r²SCAN+rVV10 can choose the wrong magnetic order, or give one to a crystal that really has none."], "caution": "Some of these results are doubtful; see the notes after them.", "values": {"sites": {"Na1": {"Vzz_1e21_V_per_m2": 0.168, "asymmetry": 0.4, "isotope": "23Na", "quadrupole_coupling_size_MHz": 0.423, "highest_NQR_line_MHz": 0.217}, "Na2": {"Vzz_1e21_V_per_m2": -0.187, "asymmetry": 0.4, "isotope": "23Na", "quadrupole_coupling_size_MHz": 0.471, "highest_NQR_line_MHz": 0.242}, "Li": {"Vzz_1e21_V_per_m2": -0.012, "asymmetry": 0.54, "isotope": "7Li", "quadrupole_coupling_size_MHz": 0.011, "highest_NQR_line_MHz": 0.006}, "Gd": {"Vzz_1e21_V_per_m2": -1.35, "asymmetry": 0.21, "isotope": "155Gd", "quadrupole_coupling_size_MHz": 41.4, "highest_NQR_line_MHz": 20.8}, "I1": {"Vzz_1e21_V_per_m2": 6.74, "asymmetry": 0.95, "Vzz_axis": "towards a neighbouring Gd", "isotope": "127I", "quadrupole_coupling_size_MHz": 112, "highest_NQR_line_MHz": 29.9}, "I2": {"Vzz_1e21_V_per_m2": 13.1, "asymmetry": 0.16, "Vzz_axis": "along its bonds to Gd and Na", "isotope": "127I", "quadrupole_coupling_size_MHz": 218, "highest_NQR_line_MHz": 65.1}, "I3": {"Vzz_1e21_V_per_m2": -7.96, "asymmetry": 0.65, "Vzz_axis": "towards a neighbouring Na", "isotope": "127I", "quadrupole_coupling_size_MHz": 132, "highest_NQR_line_MHz": 37.1}}}, "structure": {"cell": {"a": 7.632, "b": 13.127, "c": 7.721, "beta": 110.02}, "sites": [["Na", "2a", 0, 0, 0], ["Na", "2b", 0, 0.4977, 0.5], ["Li", "2a", 0, 0.6625, 0], ["Gd", "2a", 0, 0.333, 0], ["I", "4c", 0.2405, 0.5011, 0.2433], ["I", "4c", 0.2399, 0.6727, 0.7593], ["I", "4c", 0.2447, 0.3266, 0.7584]], "relaxed_in": "r²SCAN+rVV10", "starting_structure": "a calculated one, made by putting other elements into a structure from the Materials Project or the Crystallography Open Database and relaxing it with the learned potential PET-OMat"}, "ground_state": {"method": "r²SCAN+rVV10", "program": "dft", "energy_above_hull_meV_per_atom": 8, "magnetic_order": "ferromagnetic", "kind_of_order_is_decided_in_this_method": false}, "notes_on_the_results": {"notes": ["By Löwdin's projections, I1's p orbital along the axis of Vzz holds 1.77 electrons, and the two across it 1.86 each on average; I2's p orbital along the axis of Vzz holds 1.76 electrons, and the two across it 1.87 each on average; I3's p orbital along the axis of Vzz holds 1.87 electrons, and the two across it 1.81 each on average. These counts move charge from anions to cations, so they compare only between sites with like neighbours, and to about 0.03 electron. In our tests an imbalance of under 0.2 electron followed the gradient poorly.", "Where the asymmetry is near 1, Vzz's sign and axis say little.", "The remaining notes are on the crystal's structure and ground state.", "The magnetic order is undecided, since the lowest states are too close to rank with confidence. The spins lie 7.6 Å or more apart and hardly couple, so they would be paramagnetic at all but the lowest temperatures."]}, "run_times": {"this_property": ["r²SCAN+rVV10 single point with electric field gradients (10 atoms, 180 k-points, spin-polarised): 2.1 min on 16 vCPUs (Intel Xeon).", "r²SCAN+rVV10 single point (10 atoms, 180 k-points, spin-polarised): 91 s on 16 vCPUs (Intel Xeon).", "Together these used 58 vCPU-minutes."]}}